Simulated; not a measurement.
{"formula": "MnCoNiGe", "space_group": "F-43m", "property": "optical response and colour of a metal", "method": {"name": "r²SCAN", "program": "dft", "known_error": "In our tests on 21 metals, its reflectance near 633 nm missed the measured one by 4 percentage points in the median, but by 19 to 28 in copper, TiN and AuAl₂, and in an earlier test by 38 in VN."}, "notes": ["The spectrum is that of independent particles, without local fields or spin–orbit coupling. The free electrons' damping isn't calculated, but taken as 0.1 eV. The transitions between bands are smeared by 0.1 eV, and their lifetimes, which would smooth peaks and dips, are left out.", "A reflectance is a flat surface's at normal incidence, and the colour is that of its mirror reflection in daylight. They and ε are means over polarisations. The film is free-standing and has that mean ε, and the sunlight is AM1.5G. The sphere is far smaller than the wavelength, and a value for a range is a mean over photon energy. The dip is the lowest clear local minimum from 390 to 750 nm, and its place is only rough.", "These are the figures of the magnetic order that is given, and can change much with that order. The plasma energy and colour can be far off if the moments are false.", "The lowest plasmon is taken as the first energy at which ε₁ rises through zero with an ε₂ under 2, or under 5 if that zero is sharp. The strongest peak of energy loss can lie far higher. Over 8 eV ε₁ often grazes zero, so the plasmon can be many eV wide, and another zero could have counted. Its energy hasn't been tested against measurement.", "The remaining notes are on the crystal's structure and ground state.", "r²SCAN puts the magnetic metals Cr, Fe and Co too low in energy beside many of their compounds, so one that has been made can seem unstable, most of all where that element is among its competing phases.", "r²SCAN can give a metal moments that are too large, or that the real one lacks, and can choose the wrong order."], "caution": "The crystal's structure or ground state is in some doubt; see the notes after the results.", "values": {"unscreened_plasma_energy_of_free_electrons_eV": 5.67, "lowest_plasmon_eV": 16.58, "interband_onset_eV": null, "reflectance_percent": {"450 nm": 38, "550 nm": 49, "633 nm": 47, "650 nm": 45}, "permittivity_at_633_nm": {"ε1": 15, "ε2": 17}, "dip_in_reflectance": {"wavelength_nm": 460, "reflectance_percent": 38}, "interband_ε2": {"0.5 eV": 20, "0.75 eV": 5.4, "1 eV": 3.4, "1.25 eV": 3.7, "1.5 eV": 4.9, "2 eV": 19, "3 eV": 14, "5 eV": 9.5}, "colour_CIELAB": {"L*": 76, "a*": -5, "b*": 11, "C*": 12}, "sunlight_absorbed_by_an_opaque_piece_percent": 48, "daylight_through_a_10_nm_film_percent": 24, "absorption_of_a_small_sphere_in_water_um2_per_um3": {"400 to 700 nm": 12, "700 to 1350 nm": 10}, "mean_interband_ε2_from_800_to_2500_nm": 5.7}, "structure": {"cell": {"a": 5.781}, "sites": [["Mn", "4a", 0, 0, 0], ["Co", "4c", 0.25, 0.25, 0.25], ["Ni", "4d", 0.75, 0.75, 0.75], ["Ge", "4b", 0.5, 0.5, 0.5]], "relaxed_in": "r²SCAN", "starting_structure": "a calculated one from the Alexandria database"}, "ground_state": {"method": "r²SCAN", "program": "dft", "energy_above_hull_meV_per_atom": 13, "magnetic_order": "ferromagnetic"}, "notes_on_the_results": {"notes": ["The mean ε₁ first rises through zero at 1.33 eV, but with an ε₂ of 5.3 that is too damped to count as a plasmon. The lowest zero that is sharp, or has little loss, is the plasmon at 16.58 eV.", "Up to 8 eV, the mean ε₂ of the transitions between bands has local peaks of 22 at 2.1 eV and 20 at 3.4 eV. It is already over 1 at 0.3 eV, the lowest energy that is looked at, so no onset is given. A clear window, in which it stays under 1 just above the plasmon, is looked for only where the plasmon lies under 5 eV.", "Between 0.5 and 5 eV, a small sphere of it in water absorbs with its most prominent peak at 1.26 eV, where its cross-section for each volume is 25 μm² per μm³ and ε is −3.0 + 5.4i. By 5 eV that cross-section has risen further, to 56. The sphere's plasmon needs ε₁ near −3.5 and a small ε₂.", "The remaining notes are on the crystal's structure and ground state.", "The crystal's relaxation moved far from the starting structure.", "The crystal's relaxation began in space group I-4m2 with 4 atoms in the primitive cell, and ended within 0.03 Å of the higher symmetry of space group F-43m."]}, "run_times": {"this_property": ["r²SCAN single point with independent-particle optics (4 atoms, 16×16×16 k-mesh, 68 bands, k·p interpolation between the k-points, spin-polarised): 2.6 min on 4 vCPUs (Intel Xeon)."]}}